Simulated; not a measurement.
{"formula": "CaPdAuGe2", "space_group": "I-4m2", "property": "Bader charges", "method": {"name": "r²SCAN, with Bader's analysis of the density", "program": "our DFT code", "known_error": "In our tests on over 100 crystals, our DFT code's and VASP's mean charges of an element differed by 0.01 e in the median, and by about 0.3 e at most, in perchlorates, where our DFT code's match a calculation with all the electrons."}, "notes": ["A Bader charge is not an oxidation state: in a salt it's usually smaller, and in an alloy it also counts how the atoms share the space.", "Our own script averages the atoms' charges, and gives any maximum of the density on a bond between two like atoms of a non-metal or metalloid to those atoms.", "Electrons between the atoms, as in an electride, count as an atom's unless the density has a maximum there.", "The values leave out spin–orbit coupling."], "structure": {"cell": {"a": 4.377, "c": 10.202}, "sites": [["Ca", "2a", 0, 0, 0], ["Pd", "2c", 0, 0.5, 0.25], ["Au", "2d", 0, 0.5, 0.75], ["Ge", "4e", 0, 0, 0.3792]], "relaxed_in": "r²SCAN", "starting_structure": "a calculated one from the Alexandria database"}, "values": {"mean_charges_e": {"Ca": 1.45, "Pd": -0.53, "Au": -0.77, "Ge": -0.07}, "mean_basin_volumes_Å3": {"Ca": 14.2, "Pd": 20.8, "Au": 23.8, "Ge": 19.4}}, "ground_state": {"method": "r²SCAN", "program": "our DFT code", "energy_above_hull_meV_per_atom": 52, "magnetic_order": "none"}, "run_times": {"this_property": ["Our DFT code, r²SCAN single point with Bader charges (5 atoms, 864 k-points): 14 s on 4 vCPUs (AMD EPYC)."]}}